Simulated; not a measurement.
{"material": "MoIr", "structure_type": "space group Pmma", "space_group": "Pmma (51)", "method": "Plane-wave PAW DFT, on a perfect, fully ordered crystal. r²SCAN, PBEsol and RPBE each relaxed it at 0 K within its space group, and searched its primitive cell for a lower electronic or magnetic state. Each keeps its own lattice. The main method is r²SCAN, whose lattice and moments any further method takes, with no such search. Spin–orbit coupling is left out unless it's named. The linearised Boltzmann equation was solved with harmonic phonons and their couplings from density-functional perturbation theory. It leaves out thermal expansion, anharmonicity, defects, and scattering by other electrons or by spins. A mean resistivity is that of the mean conductivity. A mean free path is the Fermi surface's ρλ over the resistivity, unless it's weighted by the current.", "lab_check": "This method missed its lab check. At room temperature the main method differed from the measured phonon-limited resistivities of 10 compounds by a factor of 1.6 on average (7 too low). Studies of one compound can differ by 70%. It differed from 16 less certain values, most of which include defects' resistance, by a factor of 1.9 on average (15 too low).", "conventional_cell_by_method": {"r²SCAN": {"a_A": 4.4313, "b_A": 2.7594, "c_A": 4.8199}, "PBEsol": {"a_A": 4.4115, "b_A": 2.7468, "c_A": 4.7935}, "RPBE": {"a_A": 4.4719, "b_A": 2.7861, "c_A": 4.8646}}, "primitive_cell_in_r²SCAN": {"vectors_A": [[4.4313, 0.0, 0.0], [0.0, 2.7594, 0.0], [0.0, 0.0, 4.8199]], "fractional_sites": [["Mo", 0.25, 0.0, 0.1708], ["Mo", 0.75, 0.0, 0.8292], ["Ir", 0.25, 0.5, 0.6756], ["Ir", 0.75, 0.5, 0.3244]]}, "doubts": ["Some of these results are doubtful; see the notes after them."], "by_method": {"r²SCAN": {"resistivity_uohm_cm": {"295 K": {"along a": 11.2, "along b": 11.3, "along c": 11.3, "mean": 11.3}, "373 K": {"along a": 14.4, "along b": 14.6, "along c": 14.6, "mean": 14.6}, "673 K": {"along a": 26.3, "along b": 26.8, "along c": 27.0, "mean": 26.7}}, "at_295_K": {"mean_free_path_nm": {"along a": 5.7, "along b": 5.41, "along c": 7.39}, "current_weighted_mean_free_path_nm": {"along a": 7.18, "along b": 6.62, "along c": 8.03}}, "on_the_0_K_Fermi_surface": {"electron_phonon_coupling": 0.539, "transport_coupling": {"along a": 0.56, "along b": 0.588, "along c": 0.444}, "log_mean_phonon_meV": 19.8, "squared_plasma_energy_eV2": {"along a": 50.6, "along b": 52.6, "along c": 43.2}}}, "PBEsol": {"resistivity_uohm_cm": {"295 K": {"along a": 9.5, "along b": 9.83, "along c": 10.3, "mean": 9.85}, "373 K": {"along a": 12.3, "along b": 12.7, "along c": 13.3, "mean": 12.7}, "673 K": {"along a": 22.4, "along b": 23.4, "along c": 24.6, "mean": 23.4}}, "at_295_K": {"mean_free_path_nm": {"along a": 6.55, "along b": 6.21, "along c": 8.05}, "current_weighted_mean_free_path_nm": {"along a": 7.95, "along b": 7.38, "along c": 8.72}}, "on_the_0_K_Fermi_surface": {"electron_phonon_coupling": 0.466, "transport_coupling": {"along a": 0.469, "along b": 0.498, "along c": 0.403}, "log_mean_phonon_meV": 20.9, "squared_plasma_energy_eV2": {"along a": 50.8, "along b": 51.6, "along c": 42.6}}}, "RPBE": {"resistivity_uohm_cm": {"295 K": {"along a": 11.4, "along b": 11.6, "along c": 11.9, "mean": 11.7}, "373 K": {"along a": 14.7, "along b": 15.0, "along c": 15.4, "mean": 15.0}, "673 K": {"along a": 26.7, "along b": 27.4, "along c": 28.4, "mean": 27.5}}, "at_295_K": {"mean_free_path_nm": {"along a": 5.67, "along b": 5.39, "along c": 7.16}, "current_weighted_mean_free_path_nm": {"along a": 7.01, "along b": 6.5, "along c": 7.77}}, "on_the_0_K_Fermi_surface": {"electron_phonon_coupling": 0.507, "transport_coupling": {"along a": 0.516, "along b": 0.545, "along c": 0.429}, "log_mean_phonon_meV": 19.3, "squared_plasma_energy_eV2": {"along a": 46.4, "along b": 47.8, "along c": 39.4}}}, "r²SCAN with spin–orbit coupling": {"resistivity_uohm_cm": {"295 K": {"along a": 14.4, "along b": 12.6, "along c": 13.3, "mean": 13.4}, "373 K": {"along a": 18.5, "along b": 16.3, "along c": 17.2, "mean": 17.3}, "673 K": {"along a": 33.7, "along b": 29.8, "along c": 31.8, "mean": 31.7}}, "at_295_K": {"mean_free_path_nm": {"along a": 5.2, "along b": 5.0, "along c": 6.47}, "current_weighted_mean_free_path_nm": {"along a": 6.43, "along b": 5.94, "along c": 7.05}}, "on_the_0_K_Fermi_surface": {"electron_phonon_coupling": 0.538, "transport_coupling": {"along a": 0.55, "along b": 0.584, "along c": 0.457}, "log_mean_phonon_meV": 19.9, "squared_plasma_energy_eV2": {"along a": 39.9, "along b": 47.6, "along c": 37.9}}}}, "mean_resistivity_at_295_K": {"range_across_methods_as_percent_of_their_mean": 31.0, "over_copper's_in_the_same_functional": {"r²SCAN": 6.8, "PBEsol": 6.08, "RPBE": 6.25, "r²SCAN with spin–orbit coupling": 8.07}}, "convergence_in_r²SCAN_at_295_K": {"meshes": {"electrons": [12, 20, 12], "phonons": [3, 5, 3], "scattering": [12, 20, 12]}, "compared_with": "only a scattering mesh of half the divisions", "largest_change_of_the_resistivity_along_an_axis_percent": 0.7}, "notes_on_the_results": {"doubts": ["In r²SCAN, RPBE and r²SCAN with spin–orbit coupling the program warned that its phonons hadn't converged with their meshes."]}, "run_times": ["r²SCAN relaxation of the crystal, with a search for lower electronic states, in the DFT code (4 atoms): 88 s on 32 vCPUs (Intel Xeon).", "PBEsol relaxation of the crystal, with a search for lower electronic states, in the DFT code (4 atoms): 43 s on 32 vCPUs (AMD EPYC).", "RPBE relaxation of the crystal, with a search for lower electronic states, in the DFT code (4 atoms): 36 s on 32 vCPUs (AMD EPYC).", "r²SCAN phonons and phonon-limited resistivity, in the DFT code, 2 runs (4 atoms): 1,090 to 1,536 s each on 32 vCPUs (AMD EPYC 9755, Intel Xeon).", "PBEsol phonons and phonon-limited resistivity, in the DFT code, 2 runs (4 atoms): 403 to 679 s each on 32 vCPUs (AMD EPYC, AMD EPYC 9755).", "RPBE phonons and phonon-limited resistivity, in the DFT code, 2 runs (4 atoms): 600 to 792 s each on 32 vCPUs (Intel Xeon).", "r²SCAN with spin–orbit coupling phonons and phonon-limited resistivity, in the DFT code, 2 runs (4 atoms): 7,058 to 11,933 s each on 32 vCPUs (Intel Xeon)."]}